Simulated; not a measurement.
{"formula": "HfZr3O8", "space_group": "P-1", "property": "surface energy and band edges", "of": {"face": "(1 0 -2)", "termination": "4 O, with 2 O at 0.14 Å beneath it as cut"}, "method": {"name": "r²SCAN on a slab, with HSE06 for the band edges that are marked so", "program": "dft", "known_error": "In our tests on ten faces, ionisation energies were on average 0.4 eV off in HSE06 and 0.8 in r²SCAN, and up to 1.1 and 1.7 too low (MgO), and seven faces' affinities 0.3 and 0.4 eV off on average, and up to 0.9 and 1.2; the surface energy is untested."}, "notes": ["The band edges are the crystal's own, and leave out the face's states in the gap.", "The cut breaks 10.3 Zr–O (2.07 to 2.26 Å) and 5.2 Hf–O (2.14 to 2.24 Å) bonds per nm², for the two new faces together.", "The slab is bare and stoichiometric. A learned potential (PET-OMat) chose its cut and starting positions, from which r²SCAN relaxed it, with its middle held. A reconstruction may have been missed.", "The values leave out spin–orbit coupling.", "The remaining notes are on the crystal's structure and ground state.", "The gap in r²SCAN is typically 20 to 30% too narrow, by our tests."], "values": {"surface_energy_J_per_m2": 1.52, "ionisation_energy_eV": 6.22, "electron_affinity_eV": 2.0, "ionisation_energy_hse06_eV": 6.9, "electron_affinity_hse06_eV": 1.61, "gap_at_face_eV": 4.05, "filled_surface_states_above_valence_top_eV": 0.18, "tensile_surface_stress_averaged_over_directions_N_per_m": 0.2, "outer_atoms_move_out_from_slab_middle_A": {"O": -0.09}}, "structure": {"cell": {"a": 5.144, "b": 5.322, "c": 10.43, "alpha": 89.94, "beta": 89.92, "gamma": 80.59}, "sites": [["Hf", "2i", 0.2236, 0.2091, 0.2291], ["Zr", "2i", 0.2233, 0.2091, 0.7292], ["Zr", "2i", 0.2245, 0.7098, 0.021], ["Zr", "2i", 0.224, 0.7095, 0.5214], ["O", "2i", 0.0488, 0.9766, 0.8782], ["O", "2i", 0.0497, 0.4786, 0.8709], ["O", "2i", 0.052, 0.9795, 0.3781], ["O", "2i", 0.0527, 0.4774, 0.3706], ["O", "2i", 0.4295, 0.3435, 0.583], ["O", "2i", 0.4305, 0.3447, 0.0842], ["O", "2i", 0.4308, 0.8467, 0.1667], ["O", "2i", 0.4322, 0.8427, 0.6669]], "relaxed_in": "r²SCAN", "starting_structure": "an ordered model of a disordered alloy, made by putting other elements into a structure from the Materials Project or the Crystallography Open Database and relaxing it with the learned potential PET-OMat", "slab": {"atoms": 120, "thickness_A": 18.2, "surface_cell": {"a": 5.32, "b": 14.66, "gamma": 83.4}}}, "ground_state": {"method": "r²SCAN", "program": "dft", "energy_above_hull_meV_per_atom": 0, "magnetic_order": "none"}, "run_times": {"this_property": ["The learned potential PET-OMat, first guess at the structure, which DFT may not use (24 atoms): 11 s on 4 vCPUs (AMD EPYC).", "The learned potential PET-OMat, screening and relaxations of candidate slabs, 4 runs: from 62 s (at most 128 atoms, 1 face) to 5.5 min (at most 128 atoms, 19 faces) on 16 vCPUs (AMD EPYC), summing to 11 min.", "r²SCAN relaxation in a fixed cell, 6 runs (cell with vacuum): from 52 s (72 atoms, 8 k-points, 7 steps) to 2.0 min (120 atoms, 8 k-points, 8 steps) on 16 vCPUs, summing to 7.9 min.", "r²SCAN single point, 12 runs: from 6 s (24 atoms, 56 k-points) to 67 s (120 atoms, 8 k-points, cell with vacuum) on 16 vCPUs, summing to 5.7 min.", "r²SCAN single point with band energies, 3 runs (cell with vacuum): from 2.4 min (144 atoms, 6 k-points, bands at 17 k-points) to 2.5 min (120 atoms, 8 k-points, bands at 22 k-points) on 16 vCPUs (AMD EPYC), summing to 7.2 min.", "r²SCAN single point with band energies, 2 runs (24 atoms, bands at 1 k-point): 7 s (18 k-points) and 8 s (24 k-points) on 4 vCPUs (AMD EPYC).", "HSE06 single point with band energies (24 atoms, 18 k-points, bands at 2 k-points): 22 s on 16 vCPUs (AMD EPYC).", "HSE06 single point (96 atoms, 2 k-points, cell with vacuum): 18 min on 32 vCPUs (AMD EPYC).", "HSE06 single point, 2 runs (72 atoms, 3 k-points, cell with vacuum): 51 to 56 min each on 16 vCPUs (AMD EPYC).", "Together these used 47 vCPU-hours.", "These runs were for 3 cuts of its faces together."]}}